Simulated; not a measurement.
{"formula": "Y3CuSnS7", "space_group": "P6_3", "property": "Seebeck coefficient against doping and temperature", "of": {"carriers": "electrons"}, "method": {"name": "Boltzmann equation at a constant relaxation time, on HSE06's bands with spin–orbit coupling, as our own script fitted them to its levels and r²SCAN's", "program": "The DFT code and BoltzTraP2 26.3.1", "known_error": "In our only tests with gaps over 1 eV in r²SCAN, on three oxides and TiCoSb, whose gaps reach 2.2 eV, it fell short of all 14 measured coefficients, typically by a third. Our checks add no k-points between the lines that a note describes, so a value can occasionally be off by several times what they show, above all where many bands cross near an edge, as in a supercell."}, "notes": ["Each mass is that of one parabolic band with as many electrons and the same conductivity or Seebeck coefficient.", "The values without an axis are for grains of all orientations side by side.", "While one sign of carrier conducts, the coefficient depends on how the relaxation time changes with energy, and not on its length. The second set of values has scattering in proportion to the density of states, which in doped crystals missed measurements by more, nearly always falling short, and sometimes had the wrong sign.", "The highest power factor is sought among the dopings of 10¹⁷ to 10²¹ per cm³ that give the coefficient the carriers' own sign, and leave the Fermi level within 0.5 eV of the gap.", "Doping only moves the Fermi level in the static crystal's bands, which is crude at 10²¹ per cm³. Phonon drag and polarons are left out, and whether the crystal can be so doped or so heated isn't calculated.", "The remaining notes are on the crystal's structure and ground state.", "r²SCAN puts Cu's and Ag's filled d levels too high, so such a compound's gap is typically 0.6 to 1.1 eV too narrow, and can close."], "structure": {"cell": {"a": 9.736, "c": 6.259}, "sites": [["Y", "6c", 0.1526, 0.3602, 0], ["Cu", "2a", 0, 0, 0.3847], ["Sn", "2b", "1/3", "2/3", 0.5648], ["S", "2b", "1/3", "2/3", 0.184], ["S", "6c", 0.0831, 0.5612, 0.7449], ["S", "6c", 0.1161, 0.2607, 0.4173]], "relaxed_in": "r²SCAN", "starting_structure": "a calculated one from the Materials Project"}, "values": {"net_doping_per_cm3": [1e+18, 1e+19, 1e+20, 1e+21], "seebeck_coefficient_microvolt_per_K": {"300 K": [-544, -347, -162, -50], "600 K": [-639, -441, -249, -82], "900 K": [-685, -487, -291, -103]}, "seebeck_coefficient_with_scattering_by_density_of_states_microvolt_per_K": {"300 K": [-491, -294, -109, -30], "600 K": [-576, -378, -187, -58], "900 K": [-632, -434, -240, -77]}, "seebeck_coefficient_by_axis_microvolt_per_K": {"a": {"300 K": [-535, -338, -154, -18], "600 K": [-616, -418, -223, -44], "900 K": [-655, -457, -260, -67]}, "c": {"300 K": [-548, -351, -165, -59], "600 K": [-648, -450, -258, -91], "900 K": [-694, -496, -300, -111]}}, "conductivity_over_relaxation_time_1e18_per_ohm_m_s": {"300 K": [0.039, 0.39, 3.8, 26], "600 K": [0.032, 0.32, 3.1, 23], "900 K": [0.027, 0.27, 2.6, 20]}, "conductivity_over_relaxation_time_by_axis_1e18_per_ohm_m_s": {"a": {"300 K": [0.018, 0.18, 1.7, 8.3], "600 K": [0.013, 0.13, 1.2, 6.8], "900 K": [0.0096, 0.095, 0.9, 5.6]}, "c": {"300 K": [0.081, 0.81, 7.9, 62], "600 K": [0.07, 0.7, 6.8, 56], "900 K": [0.061, 0.61, 5.9, 49]}}, "fermi_level_above_the_conduction_band_bottom_eV": {"300 K": [-0.1, -0.04, 0.04, 0.19], "600 K": [-0.26, -0.14, -0.01, 0.17], "900 K": [-0.45, -0.27, -0.08, 0.15]}, "conductivity_mass_in_electron_masses": {"300 K": [0.73, 0.73, 0.75, 1.1], "600 K": [0.87, 0.88, 0.91, 1.2], "900 K": [1.1, 1.1, 1.1, 1.4]}, "seebeck_mass_in_electron_masses": {"300 K": [1.5, 1.5, 1.5, 1.7], "600 K": [1.5, 1.5, 1.6, 1.4], "900 K": [1.5, 1.5, 1.5, 1.2]}, "highest_power_factor_over_relaxation_time_1e10_W_per_m_K2_s": {"300 K": 10, "600 K": 24, "900 K": 29}, "doping_at_that_power_factor_per_cm3": {"300 K": 1e+20, "600 K": 3e+20, "900 K": 4e+20}, "seebeck_coefficient_at_that_power_factor_microvolt_per_K": {"300 K": -136, "600 K": -159, "900 K": -180}, "gap_of_these_bands_eV": 2.55}, "ground_state": {"method": "r²SCAN", "program": "dft", "energy_above_hull_meV_per_atom": 15, "magnetic_order": "none"}, "notes_on_the_results": {"notes": ["The bands are r²SCAN's, corrected by a fit to HSE06's own levels at 34 k-points. Near the edges the fit misses a point that is left out of it by about 8 meV, on average.", "The bands have a gap of 2.55 eV, against a gap of 1.83 eV in r²SCAN with spin–orbit coupling.", "Within 0.3 eV of their bottom, the conduction bands have minima at a point near k = (0, 0, 0.35) (2 valleys). Here k is in the reciprocal axes of the conventional cell. Valleys with a barrier of under 15 meV between them count as one. Where two bands cross, the interpolation can make the crossing look like a valley.", "The sums count the calculated bands' states within 1.2 eV of the band edges, with BoltzTraP2's limit on the Fermi function's argument (fd._FD_XMAX) set to 60. For the second set, our script finds the mean squared velocity at each energy in bins of 0.005 meV, on up to eight randomly shifted k-meshes.", "BoltzTraP2 interpolated the bands from 660 k-points that symmetry leaves distinct, and misses further points near the edges by about 3 meV. The crystal's lattice planes lie up to 8.4 Å apart, so each k-point near a band edge was put on a line of 16 across the zone, at right angles to those planes. As a check, the sums were repeated with lines of half as many, with other random shifts. That changes the given tables of Seebeck coefficients and conductivities by 1% or less, with a coefficient's size taken as at least 86 μV/K and at most 500."]}, "run_times": {"this_property": ["r²SCAN+SOC single point with band energies, 9 runs (24 atoms, 36 k-points): from 26 s (bands at 4 k-points) to 91 s (bands at 68 k-points) on 16 vCPUs (AMD EPYC), summing to 8.5 min.", "Gaussian-process model of a hybrid's correction to the bands, 3 runs: 2 s each on 4 vCPUs (AMD EPYC), summing to 6 s.", "HSE06+SOC single point with band energies, 5 runs (24 atoms, 12 k-points, bands at 6 k-points, light settings): 4.9 to 5.5 min each on 32 vCPUs (AMD EPYC), summing to 26 min.", "r²SCAN+SOC single point with band energies, 7 runs (24 atoms, 36 k-points): from 2.2 min to 13 min (both of those: bands at 67 k-points) on 16 vCPUs (Intel Xeon), summing to 35 min.", "BoltzTraP2, band interpolation and Boltzmann transport, 2 runs (24 atoms, 30 bands): 64 s (512 irreducible k-points) and 77 s (660 irreducible k-points) on 4 vCPUs (AMD EPYC).", "BoltzTraP2, band interpolation and search for valleys (24 atoms, 30 bands, 202 irreducible k-points): 7 s on 4 vCPUs (AMD EPYC).", "Together these used 26 vCPU-hours."]}}